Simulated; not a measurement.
{"material": "amorphous SiO₂/largely crystalline HfO₂ with an oxide layer of 75% Cs and 25% Ga", "family": "dipole layers between amorphous silica and largely crystalline hafnia", "design": {"dopant": "Ga", "codopant": "Cs", "share": 75}, "added_cations_1e14_per_cm2": {"Cs": 5.44, "Ga": 1.81}, "method": "Learned potentials made this structure. NEP89 quenched the two films, and PET-MAD relaxed them, and then, with every mass set to 25 u, melted the middle of the stack at 5000 K, held it at 3200 K for 4.5 ps, cooled it to 1400 K in 9 ps and then to 100 K, and relaxed it. r²SCAN at 500 eV (PAW, Γ point, dipole correction) then relaxed it for up to 12 steps, towards 0.12 eV/Å. Atoms tagged 0 stayed where the potentials put them, and those tagged 2 moved as one body. The undoped stacks' and crystalline oxides' values were calculated beforehand in the DFT code, with the same PAW files. A threshold shift is the vacuum step of a blank, which is the same stack with a layer of HfO₂, less this stack's.", "check_against_measurements": "This method missed its check: for six elements, differences between mean shifts were 0.32 V off, where 0.25 was allowed and predicting no change gives 0.44. That supports a large change's direction, and not its size. The other quantities are unchecked. No measured shift was compared for Cs. No measured shift was compared for Ga.", "limits": "There is no silicon channel, gate metal or fixed charge, and the layer was put at the interface by hand. The potentials have no explicit long-range electrostatics. PET-MAD's energies favour large dipoles more than r²SCAN's do, so it probably exaggerates differences between layers. The slab's free faces can set its gap. The melt's height is fixed by an assumed volume for each oxide, which the added thickness mostly repeats.", "note": "This is one small glass. Its step scatters from glass to glass by 0.6 to 1.2 V, depending on the layer, so only the mean of many is a prediction. A state's shares are as the DFT code divides it among the atoms, and another division would give other shares.", "zero_of_the_shifts": "The blank only adds HfO₂ to HfO₂, which should shift nothing, yet its vacuum step lies 0.26 ± 0.05 V from that of the stack with no layer, for an unknown cause. So the zero of these shifts is unsure by about that much, and those from the blank were mostly more negative than the measured ones.", "threshold_shift_of_all_cells_V": {"mean": -1.679, "standard_error": 0.126, "cells": 123, "mean_from_the_stack_with_no_layer": -1.419}, "r2SCAN": {"vacuum_step_hafnia_less_silica_eV": -0.986, "slab_gap_eV": 3.253, "highest_filled_state_shares": {"O": 0.94, "Si": 0.04, "Hf": 0.0, "Cs": 0.01, "Ga": 0.0}, "lowest_empty_state_shares": {"O": 0.51, "Si": 0.04, "Hf": 0.1, "Cs": 0.21, "Ga": 0.14}, "threshold_shift_V": -0.631, "largest_force_left_eV_per_angstrom": 0.109, "dopants": {"Cs": {"effective_coordination_number": 4.57, "oxygen_bond_angstrom": 3.027, "share_of_its_oxygens_on_Si": 0.6, "share_of_its_oxygens_on_Hf": 0.55}, "Ga": {"effective_coordination_number": 3.93, "oxygen_bond_angstrom": 1.858, "share_of_its_oxygens_on_Si": 0.0, "share_of_its_oxygens_on_Hf": 1.0}}, "Si_O_Si_bridges": 45, "oxygens_on_one_Si": 6, "O_O_bonds": 0}, "structure_from_the_learned_potentials": {"cell_angstrom": [10.5, 10.5, 30.0], "elements": "O O O O Si O Si O O O O O Si O O Si Si Si O Si Si O O O Si O Si O O Si O O O Si O O O O O Si Si O O Si O O O O O Si Si O O O O O O Si Si O Si O O O Si Si O O Si O O Si O O Hf Hf O O O O O O O O O Hf Hf O Hf O Hf Hf Hf Hf O O Hf O Hf O O O O O O O O Hf Hf O Hf Hf Hf O O O Hf O O O O O O Hf O Hf O O O O O O Hf Hf O O O Hf O O O O Hf Hf O Cs O Cs Cs Ga O O Cs Cs Cs O Ga O", "tags": "10110000110111101011100100001110110111110001000101110100000011100101001011211212112221121211122221221211121222221122222121121111121221211112221211111111111111", "positions_angstrom": [[3.38, 8.749, 9.983], [8.443, 6.073, 7.766], [6.299, 4.88, 12.125], [4.784, 10.292, 11.557], [9.724, 2.888, 8.248], [2.887, 0.908, 7.952], [4.263, 3.494, 6.92], [10.034, 6.24, 5.756], [0.733, 9.401, 10.014], [9.839, 0.588, 11.683], [4.219, 4.968, 6.253], [9.902, 6.646, 10.13], [3.718, 1.705, 9.103], [4.966, 6.673, 10.51], [0.984, 6.172, 12.39], [7.697, 0.242, 5.777], [8.352, 5.421, 15.813], [8.454, 5.959, 6.133], [7.224, 1.067, 11.273], [2.199, 5.304, 11.556], [5.11, 6.124, 12.079], [3.634, 6.554, 8.115], [2.22, 6.694, 5.951], [8.849, 5.837, 12.317], [1.938, 1.7, 6.866], [7.77, 4.581, 5.543], [6.352, 8.117, 6.037], [4.83, 7.526, 5.893], [7.805, 5.063, 10.048], [5.949, 0.352, 10.534], [8.544, 3.188, 11.777], [3.028, 2.708, 6.164], [8.911, 8.84, 8.945], [9.057, 5.607, 9.178], [8.655, 2.882, 7.06], [9.161, 1.935, 9.487], [5.447, 7.161, 13.199], [3.643, 5.402, 12.384], [2.927, 1.055, 10.385], [8.711, 1.713, 11.023], [7.491, 9.409, 8.42], [9.236, 10.458, 5.334], [0.541, 7.594, 7.851], [0.36, 9.746, 11.538], [6.641, 9.567, 5.305], [3.904, 3.24, 8.512], [10.012, 4.357, 8.882], [6.638, 9.628, 9.766], [6.643, 8.289, 7.62], [3.628, 7.108, 9.675], [7.834, 4.72, 11.632], [1.928, 9.917, 12.076], [7.672, 0.173, 7.412], [10.102, 8.396, 12.131], [0.144, 10.117, 7.619], [0.609, 8.67, 5.45], [5.844, 3.1, 6.749], [0.024, 8.908, 8.699], [0.727, 7.261, 6.251], [7.322, 1.73, 5.225], [10.112, 6.744, 11.76], [1.746, 3.83, 11.381], [2.369, 6.314, 10.28], [1.306, 0.767, 5.694], [0.179, 10.134, 5.988], [3.218, 10.053, 10.988], [0.671, 2.4, 7.667], [8.545, 6.784, 15.095], [3.73, 6.478, 6.517], [7.495, 7.1, 5.491], [5.273, 1.306, 9.419], [7.357, 3.101, 6.132], [7.564, 5.281, 20.718], [6.839, 1.415, 16.22], [7.461, 7.117, 24.347], [1.041, 3.636, 20.734], [7.594, 0.275, 18.976], [8.608, 1.867, 24.774], [7.746, 7.09, 19.003], [8.935, 3.619, 22.962], [5.058, 1.87, 21.184], [10.322, 8.818, 21.036], [3.358, 5.364, 24.772], [0.961, 3.614, 22.769], [0.922, 8.867, 24.727], [1.123, 0.035, 20.56], [9.01, 1.87, 19.518], [8.61, 8.865, 24.775], [6.306, 3.649, 20.588], [6.209, 3.619, 22.762], [3.645, 8.904, 19.587], [7.712, 3.122, 16.777], [1.147, 7.128, 20.603], [7.461, 3.617, 24.348], [3.364, 8.871, 24.771], [6.168, 8.869, 24.716], [4.8, 8.869, 23.241], [6.813, 4.945, 16.328], [10.052, 8.868, 23.252], [3.363, 1.868, 24.771], [7.536, 1.917, 20.911], [3.68, 3.617, 22.954], [4.827, 0.221, 19.227], [10.263, 7.146, 19.102], [2.34, 8.845, 21.093], [3.684, 7.118, 22.962], [4.718, 3.5, 19.18], [4.8, 1.869, 23.241], [7.464, 0.116, 24.348], [0.919, 1.869, 24.729], [10.052, 1.868, 23.254], [2.214, 3.616, 24.351], [6.378, 0.138, 20.638], [10.11, 0.12, 19.259], [8.933, 7.12, 22.956], [6.163, 5.368, 24.719], [2.214, 7.117, 24.352], [6.21, 7.116, 22.76], [0.962, 7.12, 22.768], [5.072, 5.394, 21.036], [3.683, 0.12, 22.955], [2.27, 5.148, 20.354], [3.24, 5.09, 17.273], [2.218, 0.117, 24.353], [2.243, 2.036, 20.2], [6.406, 7.086, 20.583], [10.221, 3.604, 19.25], [10.356, 1.836, 21.148], [7.54, 8.906, 20.739], [0.916, 5.372, 24.72], [5.02, 7.24, 19.071], [8.606, 5.37, 24.771], [4.797, 5.367, 23.243], [3.767, 5.53, 19.014], [6.168, 1.87, 24.715], [5.066, 8.887, 21.116], [10.316, 5.43, 21.092], [9.018, 5.449, 19.255], [7.596, 3.469, 18.84], [8.936, 0.117, 22.962], [0.962, 0.116, 22.772], [6.211, 0.117, 22.762], [8.944, 8.818, 19.244], [10.048, 5.371, 23.247], [2.503, 7.285, 19.054], [0.436, 2.946, 13.542], [8.709, 9.171, 17.201], [0.771, 7.46, 16.196], [4.547, 4.055, 14.847], [8.013, 0.313, 17.113], [2.278, 10.213, 18.936], [8.743, 3.91, 15.193], [1.542, 2.54, 17.148], [7.459, 9.0, 13.373], [5.856, 7.69, 16.282], [9.176, 5.222, 17.261], [3.983, 1.841, 19.671], [9.196, 1.819, 17.383]]}, "structure_after_r2SCAN": {"cell_angstrom": [10.5, 10.5, 30.0], "elements": "O O O O Si O Si O O O O O Si O O Si Si Si O Si Si O O O Si O Si O O Si O O O Si O O O O O Si Si O O Si O O O O O Si Si O O O O O O Si Si O Si O O O Si Si O O Si O O Si O O Hf Hf O O O O O O O O O Hf Hf O Hf O Hf Hf Hf Hf O O Hf O Hf O O O O O O O O Hf Hf O Hf Hf Hf O O O Hf O O O O O O Hf O Hf O O O O O O Hf Hf O O O Hf O O O O Hf Hf O Cs O Cs Cs Ga O O Cs Cs Cs O Ga O", "tags": "10110000110111101011100100001110110111110001000101110100000011100101001011211212112221121211122221221211121222221122222121121111121221211112221211111111111111", "positions_angstrom": [[3.379, 8.702, 10.013], [8.443, 6.073, 7.766], [6.319, 4.848, 12.125], [4.796, 10.285, 11.556], [9.724, 2.888, 8.248], [2.887, 0.908, 7.952], [4.263, 3.494, 6.92], [10.034, 6.24, 5.756], [0.727, 9.405, 10.013], [9.86, 0.598, 11.692], [4.219, 4.968, 6.253], [9.9, 6.647, 10.14], [3.726, 1.698, 9.105], [4.971, 6.609, 10.496], [0.999, 6.21, 12.383], [7.697, 0.242, 5.777], [8.824, 6.39, 16.549], [8.454, 5.959, 6.133], [7.245, 1.076, 11.273], [2.198, 5.271, 11.602], [5.122, 6.071, 12.063], [3.634, 6.554, 8.115], [2.22, 6.694, 5.951], [8.862, 5.839, 12.35], [1.938, 1.7, 6.866], [7.77, 4.581, 5.543], [6.352, 8.117, 6.037], [4.83, 7.526, 5.893], [7.818, 5.066, 10.056], [5.964, 0.355, 10.545], [8.56, 3.194, 11.808], [3.028, 2.708, 6.164], [8.91, 8.834, 8.939], [9.064, 5.61, 9.179], [8.655, 2.882, 7.06], [9.167, 1.95, 9.498], [5.495, 7.136, 13.153], [3.65, 5.385, 12.41], [2.936, 1.032, 10.376], [8.742, 1.719, 11.042], [7.491, 9.409, 8.42], [9.236, 10.458, 5.334], [0.541, 7.594, 7.851], [0.372, 9.754, 11.544], [6.641, 9.567, 5.305], [3.904, 3.24, 8.512], [10.012, 4.357, 8.882], [6.643, 9.634, 9.764], [6.643, 8.289, 7.62], [3.624, 7.062, 9.688], [7.85, 4.72, 11.633], [1.943, 9.899, 12.069], [7.672, 0.173, 7.412], [10.091, 8.411, 12.116], [0.144, 10.117, 7.619], [0.609, 8.67, 5.45], [5.844, 3.1, 6.749], [0.024, 8.908, 8.699], [0.727, 7.261, 6.251], [7.322, 1.73, 5.225], [10.12, 6.762, 11.766], [1.665, 3.812, 11.523], [2.385, 6.223, 10.275], [1.306, 0.767, 5.694], [0.179, 10.134, 5.988], [3.231, 10.034, 10.988], [0.671, 2.4, 7.667], [9.059, 7.622, 15.619], [3.73, 6.478, 6.517], [7.495, 7.1, 5.491], [5.28, 1.307, 9.427], [7.357, 3.101, 6.132], [7.83, 6.445, 21.553], [7.131, 2.449, 17.092], [7.74, 8.318, 25.247], [1.285, 4.834, 21.623], [7.876, 1.396, 19.882], [8.887, 3.069, 25.675], [8.018, 8.314, 19.927], [9.214, 4.82, 23.862], [5.31, 3.072, 22.075], [10.596, 10.006, 21.939], [3.637, 6.565, 25.673], [1.24, 4.816, 23.669], [1.2, 10.068, 25.628], [1.41, 1.26, 21.463], [9.275, 3.06, 20.403], [8.889, 10.067, 25.675], [6.559, 4.831, 21.465], [6.488, 4.821, 23.663], [3.912, 10.104, 20.5], [7.946, 4.169, 17.633], [1.423, 8.316, 21.514], [7.74, 4.819, 25.249], [3.643, 10.072, 25.672], [6.447, 10.07, 25.616], [5.079, 10.071, 24.142], [7.226, 5.943, 16.884], [10.331, 10.069, 24.153], [3.642, 3.069, 25.671], [7.793, 3.112, 21.78], [3.959, 4.819, 23.854], [5.104, 1.423, 20.135], [10.543, 8.334, 20.015], [2.61, 10.052, 22.003], [3.963, 8.319, 23.862], [4.954, 4.71, 20.086], [5.079, 3.071, 24.142], [7.742, 1.317, 25.248], [1.198, 3.07, 25.63], [10.33, 3.07, 24.154], [2.492, 4.817, 25.252], [6.642, 1.329, 21.542], [10.381, 1.316, 20.19], [9.212, 8.322, 23.857], [6.442, 6.57, 25.619], [2.492, 8.319, 25.253], [6.489, 8.317, 23.661], [1.241, 8.322, 23.668], [5.342, 6.599, 21.929], [3.962, 1.321, 23.855], [2.514, 6.33, 21.208], [3.58, 6.4, 18.133], [2.497, 1.318, 25.254], [2.502, 3.239, 21.122], [6.674, 8.282, 21.496], [10.445, 4.814, 20.125], [10.611, 3.053, 22.041], [7.816, 10.103, 21.697], [1.195, 6.573, 25.62], [5.312, 8.44, 19.96], [8.885, 6.571, 25.672], [5.076, 6.568, 24.144], [4.042, 6.753, 19.911], [6.446, 3.072, 25.616], [5.339, 10.077, 22.012], [10.579, 6.626, 21.99], [9.294, 6.667, 20.12], [7.804, 4.602, 19.653], [9.215, 1.319, 23.863], [1.241, 1.318, 23.673], [6.49, 1.318, 23.662], [9.229, 10.024, 20.23], [10.326, 6.572, 24.148], [2.775, 8.49, 19.973], [0.254, 3.391, 13.857], [9.054, 10.287, 18.131], [0.996, 8.726, 17.217], [4.686, 5.544, 15.469], [8.336, 1.413, 18.026], [2.564, 11.425, 19.859], [9.343, 4.84, 16.225], [1.504, 4.294, 17.678], [7.472, 8.968, 13.511], [6.563, 8.788, 17.351], [9.43, 6.56, 18.102], [4.227, 3.034, 20.552], [9.458, 2.936, 18.293]]}, "run_times": ["melt and quench of 2 cells with the learned potential PET-MAD, 64 runs (158 atoms): 3,193 to 6,081 s each on 4 vCPUs (AMD EPYC).", "r²SCAN relaxation, 125 runs (158 atoms): 126 to 1,366 s each on 16 vCPUs (AMD EPYC, Intel Xeon).", "HSE06 single point, 4 runs (158 atoms): 643 to 978 s each on 16 vCPUs (AMD EPYC, Intel Xeon)."]}